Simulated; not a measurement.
{"property": "the formation energy and dipole of a step, from a vicinal face", "crystal": "bcc W", "terrace": "(211)", "step": "the step along [-111]", "vicinal_face": "(312)", "PBEsol_sizes_ang": {"terraces' width": 6.7, "step's period": 2.73, "step's height": 1.29}, "series": ["The step along [-111] on W(211), by the terraces' width", "The step along [-111] between (211) terraces, on the (312) faces of bcc crystals, by the crystal"], "method": "Plane-wave PAW DFT in VASP 6.6.1, in r²SCAN+rVV10, PBEsol, RPBE and LDA, with the dataset W_sv (made for PBE), a cutoff of 400 eV and 0.3 eV of first-order Methfessel–Paxton smearing, from which the energies are extrapolated to none. In rVV10, b is 11.95. PBEsol relaxed the atoms, keeping their symmetry, until no force passed 0.005 eV/Å, with rough real-space projectors and 38 k-points in the whole zone. Each method's energy is a single point on that structure, stretched to the method's own bulk lattice, on 203 k-points in PBEsol and as dense a mesh in the others. Each slab's energy includes a small correction for the truncation of its Ewald sum. The runs have no spin. There is no spin–orbit, zero-point or thermal term. No reconstruction was tried, though some real faces and edges have one.", "definitions": "A vicinal face is a regular staircase of terraces and steps, each one layer high. The step's energy is the face's energy less that of its terraces, for each period or length of step, so it includes the steps' interaction at this spacing. The terraces' part is read from a straight line through the energies of relaxed flat slabs of 6 to 20 layers, whose single points have 910 k-points, at as many W atoms for the area projected on the terrace. That fit, and the mean that gives the terrace's work function, weight the thicker slabs more. The dipole is the fall in the work function from the flat terrace's, times the face's area for each period of step and the vacuum's permittivity, and is positive with its positive end outward. Each slab was cut from the bulk crystal with a centre of inversion, so that its two faces are alike, and no atom is held. Lengths are in Å, and atoms are listed from the outermost in. Neighbours are those within 3.28 Å as cut. An atom's move and the mean change in its distances to them are from the slab as cut. Its d centre is the mean energy of its filled d states, relative to the Fermi level.", "known_errors": "This method missed our check against 13 measured step energies, some of which are free energies at high temperature. r²SCAN+rVV10's median error was 17% (PBEsol 11%, LDA 14%, RPBE 41%), within our mark of 20%, but only 61% of clearly different pairs came in the right order, where we asked for 80%. Its eight values on Cu, Ag, Pt and Pb were all within 20%, and two on TiN(100) within 31%. On Nb(110) it was five times the measured value, whose surface probably held oxygen. Its dipoles were 28% under the measured one on Cu(111), and 76% under on Pt(111). In PBEsol tests, steps' energies on Cu(111), Cu(100), Ru(0001), Mo(110) and Ir(111) stayed within ±1.5% in slabs 16 to 24 Å thick. Al's were up to 17% higher at 18 Å than at 24 Å with a denser k-mesh and wider smearing, and their dipoles were up to 3.5 times as large, or of the other sign. From 24 to 36 Å, four of Al's then stayed within ±3%, though their dipoles still moved by 10 to 28%. One on Ir(110) varied by ±9% from 18 to 30 Å, one on Pb(100) by ±10% from 18 to 24 Å, and one on Pb(111) by ±13% from 18 to 36 Å. On wide terraces of Cu and Ag, a k-mesh 1.7 times as dense each way moved them by 1 to 3%. Relaxing in each method moved those on Cu, Ru, Mo and TiN(100) by at most 0.5%. None of 13 steps found a lower structure when shaken in a cell twice as long.", "step_energy_meV_per_period": {"r²SCAN+rVV10": 184, "PBEsol": 163, "RPBE": 152, "LDA": 167}, "step_energy_meV_per_ang": {"r²SCAN+rVV10": 67.0, "PBEsol": 59.6, "RPBE": 54.8, "LDA": 61.3}, "agreement": "The methods agree on its sign, and their range is 19% of their mean.", "changes_in_PBEsol's_energy_per_period_in_numerical_checks": {"a slab about 13 Å thick in place of 18": "+12 meV (8%)", "a k-mesh about 1.25 times as coarse each way": "-1 meV (1%)", "the two flat slabs of the nearest thicknesses in place of the line through all": "-3 meV (2%)"}, "trial_with_spin": "In r²SCAN+rVV10, on the relaxation's k-mesh and begun with 1 μB on each transition-metal atom, the thinner slab kept no moment over 0.05 μB.", "vicinal_face's_surface_energy_J_per_m2": {"r²SCAN+rVV10": 4.176, "PBEsol": 3.881, "RPBE": 3.358, "LDA": 3.939}, "vicinal_face's_work_function_eV": {"r²SCAN+rVV10": 4.54, "PBEsol": 4.52, "RPBE": 4.28, "LDA": 4.7}, "step_dipole_debye_per_period": {"r²SCAN+rVV10": -0.045, "PBEsol": -0.048, "RPBE": -0.049, "LDA": -0.047}, "change_in_PBEsol's_dipole_on_the_thinner_slab": "-0.001 debye (3%)", "in_PBEsol": {"missing_neighbours_per_period_beyond_the_terraces'": 0.0, "estimate_from_the_terrace's_energy_and_square_roots_of_neighbour_counts_meV_per_period": -39, "fall_in_the_step's_energy_by_relaxation_meV_per_period": -73, "slab": {"face": "(312)", "atoms": {"W": 21}, "thickness_in_the_terrace's_layers": 14.0, "cell_ang": [[2.734, 0.0, 0.0], [0.911, 6.819, 0.0], [0.0, 0.0, 28.9]], "upper_face's_atoms_that_lack_neighbours": ["W at 2.67 2.97 22.71; 8 neighbours; moved by -0.07 +0.05 -0.18; bonds -2.6%; d centre -2.21 eV", "W at 0.86 5.36 21.96; 10 neighbours; moved by -0.05 +0.00 -0.09; bonds -1.7%; d centre -2.47 eV", "W at 0.94 0.96 21.25; 12 neighbours; moved by +0.03 -0.01 +0.05; bonds -0.5%; d centre -2.64 eV"]}}, "terrace's_surface_energy_J_per_m2": {"r²SCAN+rVV10": 4.093, "PBEsol": 3.81, "RPBE": 3.29, "LDA": 3.864}, "terrace's_work_function_eV": {"r²SCAN+rVV10": 4.45, "PBEsol": 4.42, "RPBE": 4.19, "LDA": 4.61}, "bulk_lattices_ang": {"r²SCAN+rVV10": {"a": 3.168}, "PBEsol": {"a": 3.156}, "RPBE": {"a": 3.198}, "LDA": {"a": 3.142}}, "run_times": ["r²SCAN+rVV10 fit of a bulk lattice, in VASP (1 atoms): 93 s on 16 vCPUs (AMD EPYC).", "PBEsol fit of a bulk lattice, in VASP (1 atoms): 35 s on 16 vCPUs (AMD EPYC).", "RPBE fit of a bulk lattice, in VASP (1 atoms): 32 s on 16 vCPUs (AMD EPYC).", "LDA fit of a bulk lattice, in VASP (1 atoms): 31 s on 16 vCPUs (AMD EPYC).", "PBEsol relaxation of a slab, in VASP, 17 runs (6 to 21 atoms): 244 to 3,998 s each on 16 vCPUs (AMD EPYC, Intel Xeon).", "r²SCAN+rVV10 single point of a slab, in VASP, 17 runs (6 to 21 atoms): 243 to 5,582 s each on 16 vCPUs (AMD EPYC, Intel Xeon).", "PBEsol single point of a slab, in VASP, 18 runs (6 to 21 atoms): 238 to 2,689 s each on 16 vCPUs (AMD EPYC).", "RPBE single point of a slab, in VASP, 16 runs (6 to 21 atoms): 147 to 3,346 s each on 16 vCPUs (AMD EPYC, Intel Xeon).", "LDA single point of a slab, in VASP, 20 runs (6 to 21 atoms): 195 to 3,162 s each on 16 vCPUs (AMD EPYC, Intel Xeon)."]}